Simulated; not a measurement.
{"formula": "TaMnRu2", "space_group": "Fm-3m", "property": "plasma frequency and Fermi velocity", "method": {"name": "r²SCAN", "program": "The DFT code and BoltzTraP2 26.3.1", "known_error": "In our tests on 28 metals, its plasma frequencies missed the measured ones by 13% in the median and were mostly too high, most of all in the magnets Fe and FeSn, at 1.7 and 2.6 times the measured."}, "notes": ["BoltzTraP2 interpolated the bands from 213 irreducible k-points. The sums over the Fermi surface are at 300 K, without spin–orbit coupling, averaged over magnetic domains. The plasma frequency is Drude's, unscreened. All electrons are taken to have one mean free path λ, which isn't calculated. Correlations that make electrons heavier are left out.", "These are the figures of the magnetic order that is given, and can change much with that order.", "The remaining notes are on the crystal's structure and ground state.", "r²SCAN can give a metal moments that are too large, or that the real one lacks, and can choose the wrong order."], "caution": "The crystal's structure or ground state is in some doubt; see the notes after the results.", "values": {"plasma_frequency_eV": 3.89, "rms_fermi_velocity_1e5_m_per_s": 3.17, "resistivity_times_mean_free_path_1e-16_ohm_m2": 11.9}, "structure": {"cell": {"a": 6.181}, "sites": [["Ta", "4a", 0, 0, 0], ["Mn", "4b", 0.5, 0.5, 0.5], ["Ru", "8c", 0.25, 0.25, 0.25]], "relaxed_in": "r²SCAN", "starting_structure": "a calculated one from the Open Quantum Materials Database"}, "ground_state": {"method": "r²SCAN", "program": "dft", "energy_above_hull_meV_per_atom": 0, "magnetic_order": "antiferromagnetic"}, "notes_on_the_results": {"notes": ["On their own k-mesh, these sums have 0.85 states per eV and atom at the Fermi level.", "The remaining notes are on the crystal's structure and ground state.", "In its magnetic order, a distortion strains the crystal by up to 0.5% and shifts atoms by up to 0.01 Å, which is averaged out in the structure that is given."]}, "run_times": {"this_property": ["r²SCAN single point with band energies, 3 runs (8 atoms, 2,048 k-points, spin-polarised): from 20 s (bands at 88 k-points) to 31 s (bands at 320 k-points) on 16 vCPUs (AMD EPYC), summing to 77 s.", "BoltzTraP2, band interpolation and Boltzmann transport, 2 runs (8 atoms, 8 bands): 6 s (88 irreducible k-points) and 7 s (213 irreducible k-points) on 4 vCPUs (AMD EPYC).", "Together these used 21 vCPU-minutes."]}}